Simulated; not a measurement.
{"formula": "KTlRuCl6", "space_group": "C2", "property": "effective masses", "method": {"name": "r²SCAN+rVV10 without spin–orbit coupling or phonons, as the bare bands' conductivity masses, averaged over each edge's carriers at 300 K", "program": "The DFT code and BoltzTraP2 26.3.1"}, "notes": ["A carrier's mass is the harmonic mean over directions.", "The distance to the next band is the least at one k-point, among the states within 0.1 eV of the edge.", "Spin–orbit coupling on its heavy atoms can change the masses markedly.", "The moments are held in their order, which a real crystal may have lost at 300 K. Another order, even of nearly the same energy, can halve or double a heavy mass.", "The remaining notes are on the crystal's structure and ground state.", "Without a U, the gap in r²SCAN+rVV10 of a compound with moments on an open d shell can be several times too narrow.", "The magnetic orders were compared without spin–orbit coupling, which is strong on Ru, and can change which is lowest.", "r²SCAN+rVV10 can choose the wrong magnetic order, or give one to a crystal that really has none."], "caution": "Some of these results are doubtful; see the notes after them.", "values": {"electron_mass_mₑ": 17, "electron_masses_by_direction_mₑ": {"along b": 12, "at 14° from [101]": 19, "at 3° from [10−1]": 25}, "electron_density_of_states_mass_mₑ": 10, "effective_density_of_conduction_states_at_300_K_per_cm3": 8.5e+20, "distance_to_the_next_conduction_band_of_its_spin_eV": 0.0, "hole_mass_mₑ": 5.6, "hole_masses_by_direction_mₑ": {"at 19° from [101]": 2.9, "along b": 6.8, "at 8° from [10−1]": 22}, "hole_density_of_states_mass_mₑ": 4.7, "effective_density_of_valence_states_at_300_K_per_cm3": 2.6e+20, "distance_to_the_next_valence_band_of_its_spin_eV": 0.46}, "structure": {"cell": {"a": 8.097, "b": 10.029, "c": 6.699, "beta": 101.46}, "sites": [["K", "2a", 0, 0, 0], ["Tl", "2b", 0, 0.312, 0.5], ["Ru", "2a", 0, 0.5667, 0], ["Cl", "4c", 0.1537, 0.5673, 0.7382], ["Cl", "4c", 0.1744, 0.7288, 0.1819], ["Cl", "4c", 0.1798, 0.4034, 0.1739]], "relaxed_in": "r²SCAN+rVV10", "starting_structure": "a calculated one from the Alexandria database"}, "ground_state": {"method": "r²SCAN+rVV10", "program": "dft", "energy_above_hull_meV_per_atom": 100, "magnetic_order": "antiferromagnetic"}, "notes_on_the_results": {"notes": ["The gap of these bands, 0.43 eV, is well under HSE06's, 1.61, so their edges may be other states than the real ones, or have other shapes.", "The magnetic cell is twice as large as the crystal's primitive cell. That folds the bands, so the next band can be the same one, brought from another wavevector.", "The remaining notes are on the crystal's structure and ground state.", "The crystal's relaxation began in space group P312 with 9 atoms in the primitive cell, and didn't keep that symmetry."], "on_the_method": {"known_error": "We have no test on magnets or on bands as narrow as its electrons' and holes', whose masses depend strongly on the functional, and whose real carriers often hop as small polarons."}}, "run_times": {"this_property": ["r²SCAN+rVV10 single point with band energies, 6 runs (18 atoms, 80 k-points, spin-polarised): from 29 s (bands at 32 k-points) to 3.3 min (bands at 320 k-points) on 16 vCPUs, summing to 7.8 min.", "BoltzTraP2, band interpolation and Boltzmann transport (18 atoms, 6 bands, 228 irreducible k-points): 4 s on 4 vCPUs (AMD EPYC).", "Together these used 2.1 vCPU-hours."]}}